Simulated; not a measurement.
{"formula": "Ti3CP", "space_group": "Cmcm", "property": "plasma frequency and Fermi velocity", "method": {"name": "r²SCAN", "program": "The DFT code and BoltzTraP2 26.3.1", "known_error": "In our tests on 28 metals, its plasma frequencies missed the measured ones by 13% in the median and were mostly too high, most of all in the magnets Fe and FeSn, at 1.7 and 2.6 times the measured."}, "notes": ["BoltzTraP2 interpolated the bands from 714 irreducible k-points. The sums over the Fermi surface are at 300 K, without spin–orbit coupling. The plasma frequency is Drude's, unscreened. All electrons are taken to have one mean free path λ, which isn't calculated. Correlations that make electrons heavier are left out."], "values": {"plasma_frequency_eV": 3.12, "rms_fermi_velocity_1e5_m_per_s": 3.23, "resistivity_times_mean_free_path_1e-16_ohm_m2": 17.5, "lowest_plasma_frequency_eV": 2.38, "highest_plasma_frequency_eV": 3.97, "resistivity_times_mean_free_path_along_best_axis_1e-16_ohm_m2": 11.0, "resistivity_times_mean_free_path_along_worst_axis_1e-16_ohm_m2": 28.7}, "structure": {"cell": {"a": 3.226, "b": 10.109, "c": 7.995}, "sites": [["Ti", "4c", 0, 0.0609, 0.25], ["Ti", "8f", 0, 0.3674, 0.0551], ["C", "4a", 0, 0, 0], ["P", "4c", 0, 0.7469, 0.25]], "relaxed_in": "r²SCAN", "starting_structure": "a calculated one from the Alexandria database"}, "ground_state": {"method": "r²SCAN", "program": "dft", "energy_above_hull_meV_per_atom": 0, "magnetic_order": "none"}, "notes_on_the_results": {"notes": ["The plasma frequency is 3.97 eV along a, 2.78 along c and 2.38 along b, with a root mean square of 3.12. On their own k-mesh, these sums have 0.47 states per eV and atom at the Fermi level.", "The resistivity times λ is 11.0 × 10⁻¹⁶ Ω m² along a, 21.7 along c and 28.7 along b, with a harmonic mean of 17.5."]}, "run_times": {"this_property": ["r²SCAN single point with band energies, 5 runs (10 atoms, 400 k-points): from 10 s (bands at 114 k-points) to 16 s (bands at 714 k-points) on 16 vCPUs (AMD EPYC), summing to 64 s.", "BoltzTraP2, band interpolation and Boltzmann transport, 3 runs (10 atoms, 5 bands): from 2 s (114 irreducible k-points) to 5 s (714 irreducible k-points) on 4 vCPUs (AMD EPYC), summing to 10 s.", "Together these used 18 vCPU-minutes."]}}